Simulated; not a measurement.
{"title": "Later ligand exchange, on hydroxylated β-Ga₂O₃(010), with 5.8 terminal OH and 5.8 bridging OH per nm²: first GaEt₃ binds at O–H and loses Et as C₂H₆; then the grafted group loses Et as C₂H₆ to another O–H; and in this step the grafted group loses Et as C₂H₆ to another O–H", "sort": "later ligand exchange", "process": "Steps of this sort occur in a precursor's half-cycle of atomic layer deposition. These molecules and this surface are one of many combinations that were calculated for comparison, and need not be a working process.", "equation": "O–H* + (O)₂GaEt* → (O)₃Ga* + C₂H₆", "notation": "A star marks what is bound to the surface. The atoms before a grafted atom count the surface's hydrogens that its ligands have taken, and it may be bonded to more. Et is ethyl.", "surface": "hydroxylated β-Ga₂O₃(010), with 5.8 terminal OH and 5.8 bridging OH per nm², carrying the product of O–H* + GaEt₃ → O–GaEt₂* + C₂H₆, and then of O–H* + O–GaEt₂* → (O)₂GaEt* + C₂H₆. Its Ga atom is bonded to two O and two OH of the face's own", "molecules": ["GaEt₃, triethylgallium (TEGa)", "C₂H₆, ethane"], "series": [{"series": "on several surfaces: first GaEt₃ binds at X–H and loses Et as C₂H₆; then the grafted group loses Et as C₂H₆ to another X–H; and in this step the grafted group loses Et as C₂H₆ to another X–H", "what_changes": "the surface", "here": "hydroxylated β-Ga₂O₃(010), with 5.8 terminal OH and 5.8 bridging OH per nm²"}, {"series": "on hydroxylated β-Ga₂O₃(010), with 5.8 terminal OH and 5.8 bridging OH per nm²: first GaL₃ binds at O–H and loses L as HL; then the grafted group loses L as HL to another O–H; and in this step the grafted group loses L as HL to another O–H", "what_changes": "the ligand L", "here": "Et"}, {"series": "on hydroxylated β-Ga₂O₃(010), with 5.8 terminal OH and 5.8 bridging OH per nm²: GaEt₃ loses one Et after another, the first as it arrives from the gas", "what_changes": "the number of ligands already lost", "here": 2}], "method": {"slab": "The slab was cut from the bulk crystal, with 6 planes, of which the lowest 2 are held. Water was split on it, at places that were sought with the learned potential PET-MAD and ranked in r²SCAN+rVV10. Its back has the same ending, which is held too. The cell has r²SCAN+rVV10's own lattice constants. For this record DFT relaxed all but the 64 held atoms of the slab's 174 (Ga₄₉C₂H₃₅O₈₈), in a periodic cell of 11.59 by 12.21 Å at 104° (1.37 nm²) that is 27.5 Å high.", "dft": "Plane-wave PAW DFT in our DFT code, with a cutoff of 540 eV (around which the plane waves fade out), the Γ point alone, Gaussian smearing of 0.01 eV and a dipole correction. Each gas is one molecule in a box, at the same cutoff. Structures were converged on r²SCAN+rVV10's own forces, to 0.03 eV/Å unless a doubt says otherwise, by our optimiser, in which a learned potential only chooses the next point. Each energy is then a single point with a search for lower electronic states, magnetic ones included. The values in HSE06-D3(BJ), rev-vdW-DF2, RPBE and ωB97M-V are such single points on r²SCAN+rVV10's structures, and not those methods' own minima or saddles. RPBE has no dispersion term, so can put a state that dispersion binds, as it does a large adsorbed molecule, far too high.", "search": "Paths were searched with the potential PET-MAD (PET-MAD-S 1.6, learned from r²SCAN without spin), with D3(BJ) added. From 8 choices of reacting atoms it relaxed 224 poses with the bonds half made, tried to climb from 32 of them to saddles, and drove the bonds from 20 other starts, and found 42 paths, repeats included. The choices were of these sorts: at an OH bonded to two Ga, with that group's own hydrogen; at an OH bonded to two Ga, with the proton of a neighbour, an OH bonded to two Ga; at an O atom bonded to four Ga, with the proton of a neighbour, an OH bonded to two Ga. A second learned potential made 185 further searches for saddles. The path that is given began as the second potential's proposal. 7 of the lowest paths were then tried in DFT. The record gives one that runs downhill from the gas if there is one, and otherwise the lowest, preferring those without side reactions. Each saddle has a negative curvature in DFT, and was followed down on both sides. A lower path, or another reaction altogether, may exist.", "zero_point_terms": "They are harmonic, from the vibrations of 15 atoms at and around the reacting bonds, with all the others held. Each is for r²SCAN+rVV10's own states, and needn't suit a method whose value is between others.", "warnings": "The optimiser's points go through the program's interface for dynamics, which can warn of a trajectory's energy whenever the search jumps to an unrelated structure. A real change of electronic state at a given structure shows against its single point, and is then listed as a doubt."}, "known_errors": ["This sort of step missed our check against measurements. Against 4 measured apparent activation energies, of silanes with silica's OH and of water with Al–CH₃, with zero-point terms added, r²SCAN+rVV10 was off by 0.27 eV on average (31% of their mean size), and too low in 2. On the same structures the error was 0.26 eV (30%) in HSE06-D3(BJ), 0.28 eV (33%) in rev-vdW-DF2, 0.48 eV (56%) in RPBE. Of 5 differences over 0.3 eV between those cases, r²SCAN+rVV10 had the right sign in 3, and was off by 0.45 eV (55%) on average. One reference was measured in supercritical CO₂, and one is our slope through two measured rates. No barrier of a metal precursor, or on a nitride, was checked. As a rough test of energies, one molecule's ligand exchanges in r²SCAN+rVV10 released this share of a whole cycle's measured heat, which includes the film's condensation: 72% for Al₂O₃.", "In 97 random steps of this kind, searched with one potential, a second search with twice the tries found a path more than 0.1 eV lower, or one with no barrier, in 16, where barriers averaged 0.9 eV. Three slower ones hadn't ended, and neither search can find a mechanism that wasn't among its routes.", "On our structures, mostly of non-metals, VASP's single points repeated 133 of r²SCAN+rVV10's barriers to 0.008 eV on average (1% of their mean size), and 159 reaction energies to 0.012 eV (1%). A finer k-mesh moved such values by under 0.01 eV on average (under 1%), and by 0.17 eV at most.", "Energies are electronic ones, extrapolated to no smearing, with no zero-point, thermal or entropy terms and no spin–orbit coupling. They hold for this slab and coverage, and the slab's size wasn't varied for this case."], "reacting_bonds": {"site_and_mechanism": "at an OH bonded to two Ga, with that group's own hydrogen", "bonds_to_form": ["H166–C169"], "bonds_to_break": ["O152–H166", "Ga167–C169"]}, "outcome": "One saddle was found on the path.", "values": [{"quantity": "barrier", "definition": "The energy of the saddle less that of the surface before the step. The path itself starts 0.04 eV above the latter, and no barrier between those two was calculated.", "eV": {"r²SCAN+rVV10": 1.53, "HSE06-D3(BJ)": 1.59, "rev-vdW-DF2": 1.53, "RPBE": 1.54, "ωB97M-V": 1.71}, "agreement": "The slab's 4 methods with dispersion span 0.18 eV, or 12% of r²SCAN+rVV10's value.", "zero_point_term_to_add_eV": {"r²SCAN+rVV10": -0.14}}, {"quantity": "reverse barrier", "definition": "The energy of the saddle less that of the path's end.", "eV": {"r²SCAN+rVV10": 1.29, "HSE06-D3(BJ)": 1.31, "rev-vdW-DF2": 1.31, "RPBE": 1.26, "ωB97M-V": 1.43}, "agreement": "The slab's 4 methods with dispersion span 0.14 eV, or 11% of r²SCAN+rVV10's value.", "zero_point_term_to_add_eV": {"r²SCAN+rVV10": -0.14}}, {"quantity": "reaction energy", "definition": "The energy of the products apart less that of the surface before the step. It's negative where the step releases energy. The surface after was relaxed from this path's end, and may not be in its lowest form.", "eV": {"r²SCAN+rVV10": 0.63, "HSE06-D3(BJ)": 0.65, "rev-vdW-DF2": 0.54, "RPBE": -0.02, "ωB97M-V": 0.66}, "agreement": "The slab's 4 methods with dispersion agree on the sign, and span 0.12 eV, or 19% of r²SCAN+rVV10's value.", "zero_point_term_to_add_eV": {"r²SCAN+rVV10": -0.04}}, {"quantity": "reaction energy before anything leaves", "definition": "The energy of the path's end less that of the surface before the step.", "eV": {"r²SCAN+rVV10": 0.24, "HSE06-D3(BJ)": 0.29, "rev-vdW-DF2": 0.23, "RPBE": 0.28, "ωB97M-V": 0.29}, "agreement": "The slab's 4 methods with dispersion agree on the sign, and span 0.06 eV, or 25% of r²SCAN+rVV10's value. RPBE, without dispersion, has the same sign as r²SCAN+rVV10.", "zero_point_term_to_add_eV": {"r²SCAN+rVV10": 0.0}}, {"quantity": "desorption energy of what leaves", "definition": "The energy of the products apart less that of the path's end. It includes the surface's relaxation afterwards, and no barrier to it was searched for.", "eV": {"r²SCAN+rVV10": 0.4, "HSE06-D3(BJ)": 0.36, "rev-vdW-DF2": 0.31, "RPBE": -0.3, "ωB97M-V": 0.38}, "agreement": "The slab's 4 methods with dispersion agree on the sign, and span 0.09 eV, or 23% of r²SCAN+rVV10's value. RPBE, without dispersion, has the opposite sign to r²SCAN+rVV10.", "zero_point_term_to_add_eV": {"r²SCAN+rVV10": -0.04}}], "rate_constants": {"about": "log₁₀ of rates in s⁻¹ over one saddle at one site, by harmonic transition-state theory. Each takes its method's energies, and r²SCAN+rVV10's quantum vibrations of the atoms that the zero-point terms cover, with those under 50 cm⁻¹ raised to that. The spread is that of the methods with dispersion. It isn't the whole error, since tunnelling, other paths, anharmonic motion and the other atoms' entropy are left out. None is given where a barrier is too low for the theory, or from a molecule that the method binds by under 3kT. They haven't been checked against measurements, and aren't rates of growth or etching.", "tables": [{"of": "From the surface before the step over the saddle.", "rates": [{"celsius": 100, "log10_per_second": {"r²SCAN+rVV10": -6.1, "HSE06-D3(BJ)": -6.9, "rev-vdW-DF2": -6.1, "RPBE": -6.2, "ωB97M-V": -8.6}, "spread_in_decades": 2.5}, {"celsius": 200, "log10_per_second": {"r²SCAN+rVV10": -2.1, "HSE06-D3(BJ)": -2.7, "rev-vdW-DF2": -2.1, "RPBE": -2.1, "ωB97M-V": -4.0}, "spread_in_decades": 1.9}, {"celsius": 300, "log10_per_second": {"r²SCAN+rVV10": 0.6, "HSE06-D3(BJ)": 0.0, "rev-vdW-DF2": 0.5, "RPBE": 0.5, "ωB97M-V": -1.1}, "spread_in_decades": 1.7}, {"celsius": 400, "log10_per_second": {"r²SCAN+rVV10": 2.4, "HSE06-D3(BJ)": 1.9, "rev-vdW-DF2": 2.4, "RPBE": 2.4, "ωB97M-V": 1.0}, "spread_in_decades": 1.4}]}, {"of": "Backwards from the path's end over the saddle. The molecule can desorb instead, so this doesn't rank gases by how readily they react.", "rates": [{"celsius": 100, "log10_per_second": {"r²SCAN+rVV10": -3.3, "HSE06-D3(BJ)": -3.5, "rev-vdW-DF2": -3.5, "RPBE": null, "ωB97M-V": -5.2}, "spread_in_decades": 1.9}, {"celsius": 200, "log10_per_second": {"r²SCAN+rVV10": 0.0, "HSE06-D3(BJ)": -0.2, "rev-vdW-DF2": -0.2, "RPBE": null, "ωB97M-V": -1.5}, "spread_in_decades": 1.5}, {"celsius": 300, "log10_per_second": {"r²SCAN+rVV10": 2.2, "HSE06-D3(BJ)": 2.0, "rev-vdW-DF2": 2.0, "RPBE": null, "ωB97M-V": 0.9}, "spread_in_decades": 1.3}, {"celsius": 400, "log10_per_second": {"r²SCAN+rVV10": 3.7, "HSE06-D3(BJ)": 3.6, "rev-vdW-DF2": 3.6, "RPBE": null, "ωB97M-V": 2.6}, "spread_in_decades": 1.1}]}]}, "notes": ["A separate search over sites and conformers found no product of this equation alone that lies more than 0.05 eV below this path's."], "states": {"about": "All of these are r²SCAN+rVV10's, unless a key names another method. An atom's number is its place in the cell, and a bonded neighbour is any atom within about 1.3 times the sum of the covalent radii, which at a saddle can be a mere contact. Energies count from the surface before the step, with any arriving gas far away. An imaginary wavenumber is from DFT's curvature along a direction that the optimiser's model gave, so its size is a lower limit. Stiff vibrations are the harmonic ones above 1300 cm⁻¹, of the atoms around the reacting bonds alone. A slab's gap and edges are those of the whole thin slab at its k-points, surface states and underside included, so they aren't the material's own. Where a molecule has no bound empty level, its LUMO is a state of its box. The dipole is the whole cell's, and is positive where its positive end is on top.", "in_order": [{"state": "the surface before the step", "is": "a minimum", "energy_eV": 0.0, "lengths_Å": {"H166–C169": 3.54, "O152–H166": 0.97, "Ga167–C169": 1.96}, "bonded_neighbours_Å": {"O152": "H166 0.97, Ga126 1.90, Ga167 2.02", "H166": "O152 0.97", "Ga167": "O138 1.96, O136 1.98, O154 2.01, O152 2.02, C169 1.96", "C169": "H173 1.09, H174 1.10, C168 1.52, Ga167 1.96"}, "bader_charges_e": {"O152": -1.29, "H166": 0.6, "Ga167": 1.75, "C169": -0.33}, "gap_eV": {"r²SCAN+rVV10": 2.78, "HSE06-D3(BJ)": 3.75}, "band_edges_from_the_vacuum_eV": {"r²SCAN+rVV10": {"highest_filled": -6.37, "lowest_empty": -3.58}, "HSE06-D3(BJ)": {"highest_filled": -6.98, "lowest_empty": -3.23}}, "dipole_e_Å": -0.13}, {"state": "the path's start", "is": "a minimum", "energy_eV": 0.04, "lengths_Å": {"H166–C169": 2.79, "O152–H166": 0.96, "Ga167–C169": 1.96}}, {"state": "the saddle", "is": "a saddle", "energy_eV": 1.53, "lengths_Å": {"H166–C169": 1.38, "O152–H166": 1.31, "Ga167–C169": 2.22}, "angles_deg": {"O152–H166–C169": 161, "Ga167–C169–H166": 55}, "imaginary_wavenumber_per_cm": 1430, "bonded_neighbours_Å": {"O152": "Ga126 1.89, Ga167 1.93", "H166": "C169 1.38, Ga167 1.81", "Ga167": "H166 1.81, O138 1.88, O136 1.90, O154 1.92, O152 1.93, C169 2.22", "C169": "H174 1.09, H173 1.10, H166 1.38, C168 1.53, Ga167 2.22"}, "bader_charges_e": {"O152": -1.28, "H166": 0.41, "Ga167": 1.91, "C169": -0.42}, "gap_eV": {"r²SCAN+rVV10": 2.86, "HSE06-D3(BJ)": 3.85}, "dipole_e_Å": 0.01}, {"state": "the path's end", "is": "a minimum", "energy_eV": 0.24, "lengths_Å": {"H166–C169": 1.09, "O152–H166": 3.22, "Ga167–C169": 3.23}, "bonded_neighbours_Å": {"O152": "Ga167 1.78, Ga126 1.88", "H166": "C169 1.09", "Ga167": "O152 1.78, O154 1.87, O136 1.88, O138 1.88", "C169": "H173 1.09, H166 1.09, H174 1.10, C168 1.52"}, "bader_charges_e": {"O152": -1.25, "H166": 0.01, "Ga167": 1.9, "C169": 0.05}, "gap_eV": {"r²SCAN+rVV10": 3.47, "HSE06-D3(BJ)": 4.69}, "dipole_e_Å": -0.13}, {"state": "the surface after the step", "is": "a minimum", "stiff_vibrations_per_cm": [3787], "bonded_neighbours_Å": {"O152": "Ga167 1.78, Ga126 1.89", "Ga167": "O152 1.78, O154 1.87, O136 1.87, O138 1.88"}, "bader_charges_e": {"O152": -1.25, "Ga167": 1.9}, "gap_eV": {"r²SCAN+rVV10": 3.46, "HSE06-D3(BJ)": 4.67}, "band_edges_from_the_vacuum_eV": {"r²SCAN+rVV10": {"highest_filled": -7.15, "lowest_empty": -3.69}, "HSE06-D3(BJ)": {"highest_filled": -7.99, "lowest_empty": -3.32}}, "dipole_e_Å": -0.2}, {"state": "the leaving gas", "is": "a molecule of C₂H₆", "lengths_Å": {"H166–C169": 1.09}, "bonded_neighbours_Å": {"H166": "C169 1.09", "C169": "H173 1.09, H166 1.09, H174 1.09, C168 1.52"}, "bader_charges_e": {"H166": -0.02, "C169": 0.06}, "homo_lumo_gap_eV": {"r²SCAN+rVV10": 8.37, "HSE06-D3(BJ)": 8.77}}]}, "structures": {"about": "Positions in Å of the reacting groups and the atoms that hold them, with the vacuum along +z. The slab is periodic in its plane, so two bonded atoms may be printed a cell apart. The minima and saddles are r²SCAN+rVV10's.", "the path's start": "Ga126 8.89 3.93 15.42; O136 11.51 6.05 15.79; O138 8.71 5.80 15.74; O152 10.16 3.88 16.89; O154 10.26 7.94 16.99; H166 9.84 3.48 17.71; Ga167 10.06 5.97 17.11; C168 8.23 6.68 19.20; C169 9.56 5.94 19.01; H170 8.31 7.72 18.87; H171 7.42 6.21 18.63; H172 7.93 6.69 20.25; H173 9.49 4.91 19.40; H174 10.35 6.43 19.58", "the saddle": "Ga126 8.90 3.91 15.48; O136 11.59 6.03 15.70; O138 8.70 5.85 15.71; O152 10.04 3.95 16.98; O154 10.56 7.73 17.18; H166 9.62 4.56 18.06; Ga167 10.14 5.88 16.92; C168 7.91 6.20 18.87; C169 9.31 5.56 18.95; H170 7.91 7.11 18.26; H171 7.20 5.52 18.40; H172 7.53 6.47 19.85; H173 9.28 4.71 19.65; H174 10.05 6.23 19.40", "the path's end": "Ga126 8.90 3.92 15.51; O136 11.63 6.01 15.62; O138 8.69 5.88 15.67; O152 9.98 4.05 17.05; O154 10.60 7.57 17.26; H166 7.42 5.60 18.26; Ga167 10.19 5.80 16.81; C168 7.45 7.76 18.36; C169 7.80 6.39 18.91; H170 7.79 7.87 17.32; H171 6.37 7.92 18.36; H172 7.91 8.57 18.94; H173 7.37 6.24 19.90; H174 8.88 6.24 19.02"}, "run_times": ["search for the lowest product with the learned potential PET-MAD and D3(BJ), 3 runs (174 to 190 atoms): 460 to 984 s each on 16 vCPUs (AMD EPYC, Intel Xeon).", "first guesses at the step's saddles with the learned potential PET-MAD and D3(BJ), 3 runs (174 to 190 atoms): 871 to 1,103 s each on 16 vCPUs (AMD EPYC).", "relaxations with a learned potential, and not DFT, 3 runs (166 to 182 atoms): 19 to 80 s each on one shared H100.", "checks of the proposed structures with the learned potential PET-MAD and D3(BJ), 4 runs (174 to 190 atoms): 61 to 219 s each on 8 vCPUs (AMD EPYC).", "r²SCAN+rVV10 relaxation in our DFT code, with the learned potential PET-MAD choosing the steps, 16 runs (166 to 182 atoms): 39 to 213 s each on 16 vCPUs (AMD EPYC, AMD EPYC 9755, Intel Xeon).", "r²SCAN+rVV10 single point in our DFT code, with a search for lower electronic states, 21 runs (166 to 182 atoms): 55 to 303 s each on 16 vCPUs (AMD EPYC, AMD EPYC 9755, Intel Xeon).", "r²SCAN+rVV10 relaxation of a molecule in our DFT code, with the learned potential PET-MAD choosing the steps, 3 runs (8 to 22 atoms): 18 to 37 s each on 8 vCPUs (AMD EPYC, Intel Xeon).", "r²SCAN+rVV10 single point of a molecule in our DFT code, with a search for lower electronic states, 3 runs (8 to 22 atoms): 26 to 35 s each on 8 vCPUs (AMD EPYC, Intel Xeon).", "search for the step's paths with the learned potential PET-MAD and D3(BJ) (174 atoms): 5,560 s on 16 vCPUs (AMD EPYC).", "searches for saddles and their ends with a learned potential, and not DFT, 3 runs (174 atoms): 39 to 403 s each on one shared H100.", "turning groups about their bonds, with no energies: 3 s on 4 vCPUs (AMD EPYC).", "r²SCAN+rVV10 search for saddles and their ends in our DFT code, with the learned potential PET-MAD choosing the steps (174 atoms): 1,632 s on 16 vCPUs (AMD EPYC).", "rev-vdW-DF2 single point of a molecule in our DFT code, with a search for lower electronic states (8 atoms): 19 s on 8 vCPUs (Intel Xeon).", "RPBE single point of a molecule in our DFT code, with a search for lower electronic states (8 atoms): 10 s on 8 vCPUs (Intel Xeon).", "HSE06-D3(BJ) single point of a molecule in our DFT code, with a search for lower electronic states (8 atoms): 40 s on 8 vCPUs (Intel Xeon).", "ωB97M-V single point of a molecule in our DFT code, with a search for lower electronic states (8 atoms): 66 s on 8 vCPUs (Intel Xeon).", "rev-vdW-DF2 single point in our DFT code, with a search for lower electronic states (174 atoms): 287 s on 16 vCPUs (Intel Xeon).", "RPBE single point in our DFT code, with a search for lower electronic states (174 atoms): 57 s on 16 vCPUs (Intel Xeon).", "HSE06-D3(BJ) single point in our DFT code, with a search for lower electronic states (174 atoms): 457 s on 16 vCPUs (Intel Xeon).", "ωB97M-V single point in our DFT code, with a search for lower electronic states (174 atoms): 3,469 s on 16 vCPUs (Intel Xeon).", "rev-vdW-DF2 single points on 3 structures in our DFT code, with a search for lower electronic states (174 atoms): 276 s on 16 vCPUs (Intel Xeon).", "RPBE single points on 3 structures in our DFT code, with a search for lower electronic states (174 atoms): 188 s on 16 vCPUs (Intel Xeon).", "HSE06-D3(BJ) single points on 3 structures in our DFT code, with a search for lower electronic states (174 atoms): 3,375 s on 16 vCPUs (Intel Xeon).", "ωB97M-V single points on 3 structures in our DFT code, with a search for lower electronic states (174 atoms): 3,115 s on 16 vCPUs (AMD EPYC).", "r²SCAN+rVV10 force constants by finite differences in our DFT code, 4 runs (166 to 174 atoms): 343 to 2,031 s each on 16 vCPUs (AMD EPYC, AMD EPYC 9755, Intel Xeon).", "r²SCAN+rVV10 force constants by finite differences in our DFT code (8 atoms): 175 s on 8 vCPUs (Intel Xeon)."]}